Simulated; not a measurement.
{"formula": "RbK3Au2As2", "space_group": "Pm", "property": "effective masses", "method": {"name": "r²SCAN+rVV10 without spin–orbit coupling or phonons, as the bare bands' conductivity masses, averaged over each edge's carriers at 300 K", "program": "The DFT code and BoltzTraP2 26.3.1", "known_error": "In our tests against HSE06 with spin–orbit coupling, r²SCAN's mean masses were 8% off for the electrons of 12 semiconductors and 13% off for the holes of nine, which were mostly too light."}, "notes": ["A carrier's mass is the harmonic mean over directions.", "The distance to the next band is the least at one k-point, among the states within 0.1 eV of the edge.", "Spin–orbit coupling on its heavy atoms can change the masses markedly.", "The remaining notes are on the crystal's structure and ground state.", "The gap in r²SCAN+rVV10 is typically 20 to 30% too narrow, by our tests."], "structure": {"cell": {"a": 6.196, "b": 6.202, "c": 6.364, "beta": 105.41}, "sites": [["Rb", "1a", 0, 0, 0], ["K", "1a", 0.347, 0, 0.662], ["K", "1b", 0.0559, 0.5, 0.3457], ["K", "1b", 0.7079, 0.5, 0.6842], ["Au", "2c", 0.5312, 0.2513, 0.1737], ["As", "1a", 0.7772, 0, 0.4399], ["As", "1b", 0.2767, 0.5, 0.9102]], "relaxed_in": "r²SCAN+rVV10", "starting_structure": "a calculated one from the Open Quantum Materials Database"}, "values": {"electron_mass_mₑ": 0.33, "electron_masses_by_direction_mₑ": {"along b": 0.16, "at 9° from [10−1]": 0.64, "at 7° from [101]": 0.85}, "electron_density_of_states_mass_mₑ": 0.42, "effective_density_of_conduction_states_at_300_K_per_cm3": 6.9e+18, "conduction_bottom_at": "Γ", "distance_to_the_next_conduction_band_eV": 0.54, "hole_mass_mₑ": 2.7, "hole_masses_by_direction_mₑ": {"at 5° from [101]": 1.7, "along b": 2.9, "at 3° from [10−1]": 6.0}, "hole_density_of_states_mass_mₑ": 3.8, "effective_density_of_valence_states_at_300_K_per_cm3": 1.9e+20, "valence_top_at": "Γ", "distance_to_the_next_valence_band_eV": 0.56}, "ground_state": {"method": "r²SCAN+rVV10", "program": "dft", "energy_above_hull_meV_per_atom": 4, "magnetic_order": "none"}, "run_times": {"this_property": ["r²SCAN+rVV10 single point with band energies, 5 runs (8 atoms, 36 k-points): from 18 s (bands at 75 k-points) to 26 s (bands at 320 k-points) on 16 vCPUs (Intel Xeon), summing to 1.7 min.", "r²SCAN+rVV10 single point with band energies (8 atoms, 36 k-points, bands at 21 k-points): 15 s on 4 vCPUs (Intel Xeon).", "BoltzTraP2, band interpolation and Boltzmann transport (8 atoms, 3 bands, 613 irreducible k-points): 28 s on 4 vCPUs (AMD EPYC).", "Together these used 31 vCPU-minutes."]}}